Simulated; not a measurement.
{"formula": "Ca2ScAlS5", "space_group": "Cmc2_1", "property": "piezoelectric response", "method": {"name": "r²SCAN, from the Berry phases and stresses of strained cells, the Born charges and the vibrations at Γ, at 0 K", "program": "dft", "known_error": "In our tests of r²SCAN on three crystals like wurtzite, d₃₃ was 2 to 20% from the measured one, and a soft crystal's coefficients, or those whose electrons' and atoms' parts largely cancel, can be much further off."}, "notes": ["The coefficients are the independent ones of one domain, in Voigt's notation, with x along a and y in the plane of a and b. e is for a held strain, and d for a free crystal. Both change sign in the inverted crystal.", "The remaining notes are on the crystal's structure and ground state.", "The gap in r²SCAN is typically 20 to 30% too narrow, by our tests."], "structure": {"cell": {"a": 3.767, "b": 16.714, "c": 12.063}, "sites": [["Ca", "4a", 0, 0.1108, 0], ["Ca", "4a", 0, 0.131, 0.3512], ["Sc", "4a", 0, 0.2111, 0.6424], ["Al", "4a", 0, 0.4412, 0.2402], ["S", "4a", 0, 0.0476, 0.6347], ["S", "4a", 0, 0.2879, 0.9995], ["S", "4a", 0, 0.311, 0.2926], ["S", "4a", 0, 0.3583, 0.6694], ["S", "4a", 0, 0.4973, 0.9006]], "relaxed_in": "r²SCAN", "starting_structure": "a calculated one from the Alexandria database"}, "values": {"largest_longitudinal_e_C_per_m2": 0.86, "largest_longitudinal_d_pC_per_N": 19.6, "largest_shear_d_pC_per_N": 20.2, "size_of_hydrostatic_d_pC_per_N": 12.8, "largest_longitudinal_g_mV_m_per_N": 125, "largest_thickness_coupling_k2_percent": 7.9, "largest_shear_thickness_coupling_k2_percent": 4.2, "largest_clamped_film_e31f_C_per_m2": 0.42, "largest_harvesting_figure_GPa": 1.1, "e_C_per_m2": {"e15": 0.29, "e24": 0.19, "e31": 0.36, "e32": 0.21, "e33": 0.86}, "d_pC_per_N": {"d15": 8.0, "d24": 6.1, "d31": 1.3, "d32": -8.1, "d33": 19.6}, "elastic_constants_GPa": {"C11": 133, "C12": 31.0, "C13": 22.1, "C22": 87.1, "C23": 44.6, "C33": 60.7, "C44": 30.6, "C55": 35.8, "C66": 36.1}}, "ground_state": {"method": "r²SCAN", "program": "dft", "energy_above_hull_meV_per_atom": 28, "magnetic_order": "none"}, "notes_on_the_results": {"notes": ["The longitudinal e is largest in size along c, at +0.86 C/m². Of that, −0.03 comes from the electrons with the atoms held, and +0.89 from the atoms' shifts.", "A plate's most nearly longitudinal thickness vibration has a coupling k² of up to 7.9%, with the plate's normal along c. Along it, the static permittivity with the cell held is 16.0, and the stiffness against stretching is 61 GPa. A shear thickness vibration's k² is up to 4.2%, with the normal along (x, y, z) = (0.00, 0.56, 0.83). Its motion is along (x, y, z) = (0.00, 0.73, −0.68), with an e of 0.30 C/m² in size and a stiffness at zero field of 14.9 GPa. The static permittivity along that normal is 15.8.", "In a film that its substrate holds in the plane, the transverse coefficient e₃₁,f, which is the charge on its faces for a stretch in the plane, is up to 0.42 C/m² in size, with the film's normal along c. With that normal, e₃₁,f is −0.42 C/m² for a stretch along (x, y, z) = (0.00, 1.00, 0.00), against +0.04 for one across that. Of the −0.42, −0.07 comes from the electrons with the atoms held, and −0.35 from the atoms' shifts, to which the vibration at 236 cm⁻¹ (76% S and 14% Ca, by kinetic energy) gives −0.28. The harvesting figure e₃₁,f²/ε is up to 1.1 GPa, with the normal along c, where the film's relative permittivity is 17.3.", "In size, the largest longitudinal d is 19.6 pC/N, along c. The largest voltage coefficient g of a plate with electrodes on its faces, which is d over the free crystal's permittivity, both along its normal, is 125 mV m/N, along c. The largest shear coefficient of any cut is 20.2 pC/N in size, with the field along (x, y, z) = (0.00, 0.62, 0.79), and the shear in a plane that contains the field. The hydrostatic coefficient, which is the polarisation that an equal pressure on all sides gives, is 12.8 pC/N in size. For a field along the polar axis, in whichever sense gives the larger result, the least of the three principal strain coefficients is −8.1 pC/N."]}, "run_times": {"this_property": ["r²SCAN DFPT Γ-point phonons, permittivity and Born charges with their ground state (18 atoms, 81 k-points, further k-points of its own for the field's response): 2.4 min on 16 vCPUs (Intel Xeon).", "r²SCAN single point with Berry-phase polarisation (18 atoms, 98 k-points): 65 s on 4 vCPUs (Intel Xeon).", "r²SCAN single point with Berry-phase polarisation, 6 runs (18 atoms, 98 k-points): 13 to 30 s each on 16 vCPUs (Intel Xeon), summing to 2.0 min.", "Together these used 75 vCPU-minutes."]}}